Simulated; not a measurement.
{"formula": "Ba2IrPdZn6", "space_group": "Fm-3m", "property": "plasma frequency and Fermi velocity", "method": {"name": "r²SCAN", "program": "The DFT code and BoltzTraP2 26.3.1", "known_error": "In our tests on 28 metals, its plasma frequencies missed the measured ones by 13% in the median and were mostly too high, most of all in the magnets Fe and FeSn, at 1.7 and 2.6 times the measured."}, "notes": ["BoltzTraP2 interpolated the bands from 560 irreducible k-points. The sums over the Fermi surface are at 300 K, without spin–orbit coupling. The plasma frequency is Drude's, unscreened. All electrons are taken to have one mean free path λ, which isn't calculated. Correlations that make electrons heavier are left out."], "values": {"plasma_frequency_eV": 3.56, "rms_fermi_velocity_1e5_m_per_s": 7.12, "resistivity_times_mean_free_path_1e-16_ohm_m2": 30.3}, "structure": {"cell": {"a": 9.757}, "sites": [["Ba", "8c", 0.25, 0.25, 0.25], ["Ir", "4a", 0, 0, 0], ["Pd", "4b", 0.5, 0.5, 0.5], ["Zn", "24e", 0.2491, 0, 0]], "relaxed_in": "r²SCAN", "starting_structure": "a calculated one from the Alexandria database"}, "ground_state": {"method": "r²SCAN", "program": "dft", "energy_above_hull_meV_per_atom": 26, "magnetic_order": "none"}, "notes_on_the_results": {"notes": ["On their own k-mesh, these sums have 0.22 states per eV and atom at the Fermi level."]}, "run_times": {"this_property": ["r²SCAN single point with band energies, 2 runs (10 atoms, 6×6×6 k-mesh): 10 s (bands at 45 k-points) and 13 s (bands at 20 k-points) on 4 vCPUs (AMD EPYC).", "r²SCAN single point with band energies, 7 runs (10 atoms, 6×6×6 k-mesh): from 14 s (bands at 104 k-points) to 26 s (bands at 320 k-points) on 16 vCPUs (AMD EPYC), summing to 2.4 min.", "BoltzTraP2, band interpolation and Boltzmann transport, 5 runs (10 atoms, 5 bands): from 5 s (20 irreducible k-points) to 10 s (560 irreducible k-points) on 4 vCPUs (AMD EPYC), summing to 36 s.", "Together these used 43 vCPU-minutes."]}}